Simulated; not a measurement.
{"formula": "Ca2(Se2O5)(SeO3)", "space_group": "P-1", "property": "surface energy and band edges", "of": {"face": "(0 0 1)", "termination": "O, with SeO at 0.52 Å beneath it as cut"}, "method": {"name": "r²SCAN on a slab, with HSE06 for the band edges that are marked so", "program": "dft", "known_error": "In our tests on ten faces, ionisation energies were on average 0.4 eV off in HSE06 and 0.8 in r²SCAN, and up to 1.1 and 1.7 too low (MgO), and seven faces' affinities 0.3 and 0.4 eV off on average, and up to 0.9 and 1.2; the surface energy is untested."}, "notes": ["The cut breaks 8.9 Ca–O (2.41 to 2.46 Å) bonds per nm², for the two new faces together.", "The slab is bare and stoichiometric. A learned potential (PET-OMat) chose its cut and starting positions, from which r²SCAN relaxed it, with its middle held. A reconstruction may have been missed.", "The remaining notes are on the crystal's structure and ground state.", "The gap in r²SCAN is typically 20 to 30% too narrow, by our tests."], "structure": {"cell": {"a": 5.521, "b": 8.255, "c": 8.725, "alpha": 92.8, "beta": 95.91, "gamma": 97.33}, "sites": [["Ca", "2i", 0.2079, 0.3392, 0.0381], ["Ca", "2i", 0.258, 0.5442, 0.6525], ["Se", "2i", 0.225, 0.1774, 0.4207], ["Se", "2i", 0.2734, 0.9435, 0.8177], ["Se", "2i", 0.3242, 0.6899, 0.2396], ["O", "2i", 0.0054, 0.0222, 0.3112], ["O", "2i", 0.0484, 0.3147, 0.4782], ["O", "2i", 0.0484, 0.5733, 0.1788], ["O", "2i", 0.1819, 0.7547, 0.8702], ["O", "2i", 0.2486, 0.0731, 0.9628], ["O", "2i", 0.3674, 0.2668, 0.2798], ["O", "2i", 0.4114, 0.6267, 0.4159], ["O", "2i", 0.4903, 0.4178, 0.86]], "relaxed_in": "r²SCAN", "starting_structure": "a calculated one from the Materials Project", "slab": {"atoms": 78, "thickness_A": 26.0, "surface_cell": {"a": 5.52, "b": 8.25, "gamma": 97.3}}}, "values": {"surface_energy_J_per_m2": 0.37, "ionisation_energy_eV": 6.63, "electron_affinity_eV": 2.68, "ionisation_energy_hse06_eV": 7.25, "electron_affinity_hse06_eV": 2.32, "gap_at_face_eV": 3.94, "tensile_surface_stress_averaged_over_directions_N_per_m": 0.6, "outer_atoms_move_out_from_slab_middle_A": {"O": -0.13}}, "ground_state": {"method": "r²SCAN", "program": "dft", "energy_above_hull_meV_per_atom": 0, "magnetic_order": "none"}, "run_times": {"this_property": ["The learned potential PET-OMat, first guess at the structure, which DFT may not use (26 atoms): 14 s on 4 vCPUs (AMD EPYC).", "The learned potential PET-OMat, screening and relaxations of candidate slabs, 4 runs: from 2.9 min (at most 128 atoms, 1 face) to 17 min (at most 128 atoms, 17 faces) on 16 vCPUs (AMD EPYC), summing to 31 min.", "r²SCAN relaxation in a fixed cell, 6 runs (cell with vacuum): from 29 s (52 atoms, 6 k-points, 7 steps) to 2.3 min (130 atoms, 3 k-points, 13 steps) on 16 vCPUs (AMD EPYC), summing to 5.3 min.", "r²SCAN single point, 11 runs: from 9 s (26 atoms, 36 k-points) to 2.4 min (130 atoms, 8 k-points, cell with vacuum) on 16 vCPUs (AMD EPYC), summing to 6.6 min.", "r²SCAN single point with band energies, 3 runs (cell with vacuum): from 1.7 min (78 atoms, 12 k-points, bands at 29 k-points) to 4.0 min (130 atoms, 8 k-points, bands at 14 k-points) on 16 vCPUs (AMD EPYC), summing to 7.6 min.", "r²SCAN single point with band energies, 2 runs (26 atoms, bands at 1 k-point): 18 s (18 k-points) and 19 s (20 k-points) on 4 vCPUs (AMD EPYC).", "HSE06 single point with band energies (26 atoms, 18 k-points, bands at 2 k-points): 31 s on 16 vCPUs (AMD EPYC).", "HSE06 single point, 2 runs (52 atoms, 6 k-points, cell with vacuum): 82 to 90 s each on 16 vCPUs (AMD EPYC).", "Together these used 14 vCPU-hours.", "These runs were for 3 cuts of its faces together."]}}